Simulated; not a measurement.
{"formula": "Hf2MoAg", "space_group": "P4/mmm", "property": "electric field gradients and quadrupole couplings", "method": {"name": "r²SCAN", "program": "dft", "known_error": "In our tests on 74 crystals, 83 quadrupole couplings of various elements lay typically 10% from the measured ones, and within 25% four times in five, though small ones can be far off."}, "notes": ["The gradients are for atoms at rest. Vzz is the tensor's principal value of largest size. A coupling is the size of eQVzz/h, for the isotope's tabulated quadrupole moment Q (Stone, IAEA, INDC(NDS)-0833, 2021).", "Spin–orbit coupling is left out, which can move the gradients at and beside Hf. In our tests it moved some heavy elements' by next to nothing, and Bi's in Bi₂Se₃ by over half."], "caution": "Some of these results are doubtful; see the notes after them.", "structure": {"cell": {"a": 3.366, "c": 6.692}, "sites": [["Hf", "2g", 0, 0, 0.2297], ["Mo", "1c", 0.5, 0.5, 0], ["Ag", "1d", 0.5, 0.5, 0.5]], "relaxed_in": "r²SCAN", "starting_structure": "a calculated one from the Alexandria database"}, "values": {"sites": {"Hf": {"Vzz_1e21_V_per_m2": 8.07, "asymmetry": 0.0, "Vzz_axis": "along c (towards a neighbouring Hf)", "isotope": "177Hf", "quadrupole_coupling_size_MHz": 657, "highest_NQR_line_MHz": 141}, "Mo": {"Vzz_1e21_V_per_m2": 11.5, "asymmetry": 0.0, "isotope": "95Mo", "quadrupole_coupling_size_MHz": 6.13, "highest_NQR_line_MHz": 1.84}, "Ag": {"Vzz_1e21_V_per_m2": -7.91, "asymmetry": 0.0}}}, "ground_state": {"method": "r²SCAN", "program": "dft", "energy_above_hull_meV_per_atom": 33, "magnetic_order": "none"}, "notes_on_the_results": {"notes": ["At Mo and Ag, a coarser mesh of k-points may change the gradient by up to a quarter, or by 0.04 × 10²¹ V/m² where it is small."]}, "run_times": {"this_property": ["r²SCAN single point with electric field gradients (4 atoms, 13,520 k-points): 21 s on 16 vCPUs (AMD EPYC).", "r²SCAN single point with electric field gradients (4 atoms, 5,202 k-points): 35 s on 4 vCPUs (AMD EPYC).", "Together these used 7.9 vCPU-minutes."]}}